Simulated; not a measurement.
{"material": "V on 4H-SiC(000-1)", "family": "contacts to silicon carbide", "design": {"semiconductor": "4H-SiC", "face": "(000-1)", "contact": "V"}, "name": "V on 4H-SiC(000-1)", "semiconductor": "4H-SiC", "semiconductor_face": "(000-1)", "contact": "V", "contact_structure": "bcc", "contact_space_group": "Im-3m", "spin": "none, so any magnetic order is left out", "terminating_element": null, "segregated_element": null, "method": "Periodic cells of alternating semiconductor and contact, each with two interfaces and its own orientation of the contact, which takes the strain. The learned potential PET-MAD chose each cell's endings and arrangement. Our DFT code then relaxed all but the semiconductor's middle in r²SCAN (PAW, 480 eV). A barrier joins r²SCAN's Fermi level to the bulk's HSE06 band edges through the electrostatic potential in that middle, with spin–orbit coupling in the valence edge. It is the named face's, and the interface energy is the mean of that face's and the opposite one's. The interface energy is against the bulk semiconductor and the strained contact, whose strain energy is the learned potential's, at the chemical potentials given, and against the pure element for any added atoms. A relaxation has settled once its forces are under 0.12 eV/Å and the next step promises under 0.03 eV, or once they are under 0.35 eV/Å and two steps have gained under 0.03 eV.", "check_against_measurements": {"summary": "This method failed its comparison with measurements on such contacts. Against 8 published barriers of cleanly laid or reacted contacts on bare 6H-SiC, it was 0.39 eV off (root mean square), and 0.18 eV too high on average. Seven more, on oxygen-covered 3C-SiC, were 0.71 eV too low. Over all 15, the difference between two contacts was 0.51 eV off, which is worse than the 0.41 eV of predicting none, and had the right sign in only 12 of 23 pairs that differ by 0.2 eV or more. Most compounds, and interface energies, are unchecked. The calculated gaps are 0.11 to 0.14 eV under the measured ones in Hara's thesis (Kyoto University). So these values are this method's, and aren't known to be a real contact's.", "properties": {}}, "notes": ["on this polar face the barrier is rough, as the potential's slope in the semiconductor's middle is followed in a straight line to the face", "every interface is clean and at 0 K; the search lets the outer 3 to 4 Å of each crystal mix, which for a reactive metal can take up most or all of the contact, as that may be only 11 Å thick", "the search is short and can miss the lowest arrangement, and the barriers have no image lowering or band bending", "the k-mesh is shifted to leave out the zone's centre, so states at a band's very edge aren't sampled; a negative barrier means that the Fermi level lies in the band, and its size is rough", "VASP supplied the band edges' small steps from the k-mesh to the true extrema, and the spin–orbit shift", "the search could add or remove outer atoms, so the element that meets the contact needn't be the one that usually ends this face"], "caution": "Some of these results are doubtful; see the notes after them.", "electron_barrier_eV": 1.36, "hole_barrier_eV": 1.77, "hse06_band_gap_eV": 3.14, "interface_energy_J_per_m2": 1.03, "values_are": "means over the cells", "cells_without_a_result": 0, "barrier_standard_error_eV": 0.26, "barrier_standard_error_is": "from these cells' scatter", "chemical_potentials_against_the_elements_eV": {"Si": -0.36, "C": -0.36, "V": 0.0}, "cells": [{"contact_face": "(110)", "contact_strains_percent": [5.3, 3.1], "area_angstrom2": 41.0, "formula": "C38Si40V43", "electron_barrier_eV": 0.89, "hole_barrier_eV": 2.24, "interface_energy_J_per_m2": 0.98, "rough_electron_barrier_at_the_opposite_face_eV": 1.16, "k_mesh": [6, 4, 1], "largest_force_eV_per_angstrom": 0.057, "relaxation_settled": true, "thickest_mixed_layer_angstrom": 2.4, "contact_atoms": 43, "contact_atoms_over_3.6_angstrom_from_the_semiconductors": 20, "structure_from_the_learned_potential": {"lattice_angstrom": [[4.614, 2.664, 0.0], [-6.152, 5.327, 0.0], [-1.243, 3.216, 33.932]], "species": ["V", "V", "V", "V", "V", "V", "V", "V", "C", "V", "V", "V", "V", "C", "C", "Si", "Si", "Si", "Si", "Si", "C", "C", "C", "C", "C", "Si", "Si", "Si", "Si", "Si", "C", "C", "C", "C", "C", "Si", "Si", "Si", "Si", "Si", "C", "C", "C", "C", "C", "Si", "Si", "Si", "Si", "Si", "C", "C", "C", "C", "C", "Si", "Si", "Si", "Si", "Si", "C", "C", "C", "C", "C", "Si", "Si", "Si", "Si", "Si", "C", "C", "C", "C", "C", "Si", "Si", "Si", "Si", "Si", "C", "C", "C", "C", "C", "V", "Si", "Si", "Si", "V", "Si", "V", "V", "V", "V", "V", "Si", "V", "V", "V", "V", "V", "V", "V", "V", "V", "V", "V", "V", "V", "V", "V", "V", "V", "V", "V", "V", "V", "V", "V", "V"], "cartesian_positions_angstrom": [[1.908, 4.673, -12.312], [-0.151, 6.495, -12.307], [3.94, 2.904, -12.215], [-2.48, 5.174, -12.237], [-0.369, 3.343, -12.173], [1.635, 1.564, -12.085], [-0.489, 5.266, -10.253], [-2.388, 3.256, -10.272], [-2.481, 5.136, -10.146], [1.62, 3.499, -10.124], [-0.35, 1.497, -10.028], [-2.54, 7.026, -10.013], [-4.461, 4.951, -10.014], [-0.369, 3.405, -9.842], [1.624, 1.547, -9.839], [-0.079, 3.553, -7.896], [3.05, 3.53, -7.883], [1.548, 0.956, -7.861], [-1.462, 6.219, -7.873], [-3.094, 3.518, -7.911], [1.492, 4.397, -7.254], [-0.025, 1.785, -7.279], [-4.579, 4.489, -7.253], [-3.046, 7.095, -7.257], [-1.556, 4.446, -7.234], [-0.011, 1.78, -5.353], [-4.598, 4.456, -5.349], [-3.06, 7.101, -5.349], [1.525, 4.427, -5.353], [-1.542, 4.442, -5.347], [1.54, 0.901, -4.731], [-3.077, 3.546, -4.729], [-1.526, 6.221, -4.727], [3.074, 3.55, -4.732], [-0.008, 3.547, -4.722], [1.538, 0.888, -2.832], [-3.076, 3.552, -2.832], [-1.538, 6.215, -2.832], [3.076, 3.552, -2.832], [0.0, 3.552, -2.832], [-3.076, 5.327, -2.209], [-1.538, 2.664, -2.209], [0.0, 5.327, -2.209], [0.0, 0.0, -2.209], [1.538, 2.664, -2.209], [-3.076, 5.327, -0.315], [-1.538, 2.664, -0.315], [0.0, 5.327, -0.315], [0.0, 0.0, -0.315], [1.538, 2.664, -0.315], [1.538, 0.888, 0.315], [-3.076, 3.552, 0.315], [-1.538, 6.215, 0.315], [3.076, 3.552, 0.315], [0.0, 3.552, 0.315], [1.538, 0.888, 2.203], [-3.076, 3.552, 2.203], [-1.538, 6.215, 2.203], [3.076, 3.552, 2.203], [0.0, 3.552, 2.203], [0.0, 1.776, 2.826], [-4.614, 4.44, 2.826], [-3.076, 7.103, 2.826], [1.538, 4.44, 2.826], [-1.538, 4.44, 2.826], [-0.003, 1.777, 4.713], [-4.61, 4.439, 4.713], [-3.073, 7.109, 4.716], [1.535, 4.438, 4.716], [-1.539, 4.433, 4.717], [1.539, 0.894, 5.327], [-3.076, 3.544, 5.364], [-1.532, 6.21, 5.352], [3.069, 3.564, 5.365], [-0.0, 3.547, 5.359], [-4.617, 6.19, 7.193], [-1.542, 6.2, 7.23], [0.003, 3.546, 7.237], [-3.078, 3.536, 7.246], [3.058, 3.528, 7.255], [-3.095, 5.32, 7.828], [-6.148, 5.319, 7.824], [0.013, 5.296, 7.897], [1.515, 2.626, 7.891], [-1.522, 2.686, 7.933], [-0.07, 1.378, 9.545], [-3.498, 5.326, 9.701], [2.141, 2.849, 9.748], [0.147, 4.965, 9.803], [-1.434, 7.107, 9.802], [-1.71, 3.282, 9.83], [0.253, 3.138, 11.54], [-1.745, 5.072, 11.574], [-4.031, 3.768, 11.59], [-2.108, 1.82, 11.621], [2.336, 1.425, 11.674], [-0.006, 0.227, 11.923], [0.396, 4.769, 13.603], [2.487, 3.01, 13.615], [-1.915, 3.469, 13.606], [-3.99, 5.243, 13.618], [-1.657, 6.501, 13.737], [0.155, 1.778, 13.782], [0.013, 0.128, 15.707], [-4.082, 3.685, 15.657], [-2.047, 1.917, 15.662], [2.325, 1.464, 15.677], [-1.776, 4.993, 15.673], [0.267, 3.273, 15.694], [-1.646, 6.564, 17.685], [0.403, 4.799, 17.68], [2.451, 3.028, 17.684], [-3.956, 5.233, 17.692], [-1.917, 3.473, 17.692], [0.14, 1.693, 17.69], [-1.744, 5.016, 19.724], [0.283, 3.26, 19.712], [2.349, 1.468, 19.668], [-4.107, 3.674, 19.721], [-2.068, 1.932, 19.704], [-0.003, 0.122, 19.674]]}, "structure_relaxed_in_r2scan": {"lattice_angstrom": [[4.614, 2.664, 0.0], [-6.152, 5.327, 0.0], [-1.246, 3.27, 33.779]], "species": ["V", "V", "V", "V", "V", "V", "V", "V", "C", "V", "V", "V", "V", "C", "C", "Si", "Si", "Si", "Si", "Si", "C", "C", "C", "C", "C", "Si", "Si", "Si", "Si", "Si", "C", "C", "C", "C", "C", "Si", "Si", "Si", "Si", "Si", "C", "C", "C", "C", "C", "Si", "Si", "Si", "Si", "Si", "C", "C", "C", "C", "C", "Si", "Si", "Si", "Si", "Si", "C", "C", "C", "C", "C", "Si", "Si", "Si", "Si", "Si", "C", "C", "C", "C", "C", "Si", "Si", "Si", "Si", "Si", "C", "C", "C", "C", "C", "V", "Si", "Si", "Si", "V", "Si", "V", "V", "V", "V", "V", "Si", "V", "V", "V", "V", "V", "V", "V", "V", "V", "V", "V", "V", "V", "V", "V", "V", "V", "V", "V", "V", "V", "V", "V", "V"], "cartesian_positions_angstrom": [[1.896, 4.623, -12.281], [-0.141, 6.436, -12.29], [3.946, 2.883, -12.21], [-2.476, 5.139, -12.271], [-0.364, 3.29, -12.187], [1.636, 1.533, -12.103], [-0.493, 5.238, -10.252], [-2.366, 3.219, -10.281], [-2.466, 5.11, -10.215], [1.602, 3.441, -10.144], [-0.337, 1.459, -10.053], [-2.549, 6.978, -10.043], [-4.424, 4.933, -10.031], [-0.374, 3.377, -9.844], [1.626, 1.505, -9.828], [-0.072, 3.558, -7.9], [3.059, 3.536, -7.917], [1.541, 0.966, -7.862], [-1.463, 6.246, -7.888], [-3.102, 3.539, -7.927], [1.5, 4.415, -7.258], [-0.023, 1.797, -7.26], [-4.586, 4.495, -7.233], [-3.053, 7.109, -7.241], [-1.555, 4.46, -7.246], [-0.011, 1.783, -5.353], [-4.599, 4.459, -5.344], [-3.062, 7.105, -5.348], [1.527, 4.428, -5.358], [-1.539, 4.446, -5.358], [1.538, 0.902, -4.72], [-3.074, 3.55, -4.726], [-1.528, 6.222, -4.721], [3.074, 3.552, -4.723], [-0.007, 3.552, -4.717], [1.538, 0.888, -2.832], [-3.076, 3.552, -2.832], [-1.538, 6.215, -2.832], [3.076, 3.552, -2.832], [0.0, 3.552, -2.832], [-3.076, 5.327, -2.209], [-1.538, 2.664, -2.209], [0.0, 5.327, -2.209], [0.0, 0.0, -2.209], [1.538, 2.664, -2.209], [-3.076, 5.327, -0.315], [-1.538, 2.664, -0.315], [0.0, 5.327, -0.315], [0.0, 0.0, -0.315], [1.538, 2.664, -0.315], [1.538, 0.888, 0.315], [-3.076, 3.552, 0.315], [-1.538, 6.215, 0.315], [3.076, 3.552, 0.315], [0.0, 3.552, 0.315], [1.538, 0.888, 2.203], [-3.076, 3.552, 2.203], [-1.538, 6.215, 2.203], [3.076, 3.552, 2.203], [0.0, 3.552, 2.203], [0.0, 1.776, 2.826], [-4.614, 4.44, 2.826], [-3.076, 7.103, 2.826], [1.538, 4.44, 2.826], [-1.538, 4.44, 2.826], [0.001, 1.776, 4.716], [-4.61, 4.437, 4.72], [-3.07, 7.106, 4.722], [1.535, 4.438, 4.72], [-1.536, 4.433, 4.724], [1.542, 0.893, 5.326], [-3.075, 3.543, 5.366], [-1.53, 6.206, 5.362], [3.073, 3.564, 5.36], [0.002, 3.545, 5.36], [-4.62, 6.185, 7.2], [-1.546, 6.204, 7.256], [-0.0, 3.544, 7.251], [-3.085, 3.534, 7.259], [3.059, 3.523, 7.257], [-3.105, 5.317, 7.84], [-6.149, 5.321, 7.829], [0.012, 5.289, 7.919], [1.521, 2.626, 7.88], [-1.529, 2.687, 7.942], [-0.138, 1.349, 9.584], [-3.466, 5.333, 9.718], [2.1, 2.821, 9.742], [0.173, 4.973, 9.84], [-1.397, 7.11, 9.865], [-1.738, 3.258, 9.861], [0.224, 3.137, 11.548], [-1.746, 5.035, 11.584], [-4.062, 3.814, 11.62], [-2.146, 1.774, 11.646], [2.342, 1.431, 11.674], [-0.009, 0.282, 11.948], [0.392, 4.764, 13.609], [2.484, 3.023, 13.642], [-1.941, 3.496, 13.62], [-3.998, 5.263, 13.641], [-1.653, 6.504, 13.69], [0.148, 1.816, 13.778], [0.009, 0.138, 15.662], [-4.083, 3.691, 15.628], [-2.056, 1.94, 15.631], [2.326, 1.476, 15.635], [-1.786, 5.006, 15.623], [0.263, 3.294, 15.657], [-1.652, 6.579, 17.598], [0.399, 4.805, 17.604], [2.453, 3.037, 17.594], [-3.969, 5.249, 17.625], [-1.926, 3.484, 17.629], [0.144, 1.692, 17.622], [-1.762, 5.03, 19.592], [0.275, 3.273, 19.582], [2.341, 1.474, 19.541], [-4.106, 3.687, 19.601], [-2.064, 1.94, 19.582], [-0.003, 0.119, 19.551]]}}, {"contact_face": "(110)", "contact_strains_percent": [6.0, -1.6], "area_angstrom2": 65.5, "formula": "C60Si64V68", "electron_barrier_eV": 2.02, "hole_barrier_eV": 1.12, "interface_energy_J_per_m2": 0.89, "rough_electron_barrier_at_the_opposite_face_eV": 0.73, "k_mesh": [6, 2, 1], "largest_force_eV_per_angstrom": 0.113, "relaxation_settled": true, "thickest_mixed_layer_angstrom": 1.3, "contact_atoms": 68, "contact_atoms_over_3.6_angstrom_from_the_semiconductors": 34, "structure_from_the_learned_potential": {"lattice_angstrom": [[4.614, 2.664, 0.0], [-6.152, 10.655, 0.0], [0.103, -3.977, 34.13]], "species": ["V", "V", "V", "V", "V", "V", "V", "V", "V", "V", "C", "C", "C", "V", "V", "V", "V", "C", "V", "V", "V", "V", "V", "Si", "Si", "Si", "Si", "Si", "Si", "Si", "Si", "C", "C", "C", "C", "C", "C", "C", "C", "Si", "Si", "Si", "Si", "Si", "Si", "Si", "Si", "C", "C", "C", "C", "C", "C", "C", "C", "Si", "Si", "Si", "Si", "Si", "Si", "Si", "Si", "C", "C", "C", "C", "C", "C", "C", "C", "Si", "Si", "Si", "Si", "Si", "Si", "Si", "Si", "C", "C", "C", "C", "C", "C", "C", "C", "Si", "Si", "Si", "Si", "Si", "Si", "Si", "Si", "C", "C", "C", "C", "C", "C", "C", "C", "Si", "Si", "Si", "Si", "Si", "Si", "Si", "Si", "C", "C", "C", "C", "C", "C", "C", "C", "Si", "Si", "Si", "Si", "Si", "Si", "Si", "Si", "C", "C", "C", "C", "C", "C", "C", "C", "Si", "Si", "Si", "Si", "Si", "Si", "Si", "V", "V", "V", "V", "V", "V", "V", "V", "V", "Si", "V", "V", "V", "V", "V", "V", "V", "V", "V", "V", "V", "V", "V", "V", "V", "V", "V", "V", "V", "V", "V", "V", "V", "V", "V", "V", "V", "V", "V", "V", "V", "V", "V", "V", "V", "V", "V", "V", "V", "V"], "cartesian_positions_angstrom": [[-2.083, 4.701, -12.504], [2.38, 4.416, -12.292], [0.279, 5.982, -12.332], [-1.619, 10.794, -12.035], [4.377, 2.845, -11.961], [-3.761, 9.171, -12.039], [0.362, 9.007, -12.033], [2.073, 1.4, -11.923], [0.018, 3.11, -12.021], [-1.727, 7.455, -11.981], [-2.736, 5.655, -10.873], [-3.163, 10.584, -10.763], [-0.06, 10.57, -10.742], [2.357, 6.077, -10.377], [-0.828, 5.414, -10.235], [1.778, 3.741, -10.092], [-0.102, 1.507, -9.857], [-0.234, 3.518, -9.845], [0.221, 7.452, -9.776], [-4.661, 9.752, -9.722], [-1.574, 9.763, -9.696], [-3.0, 12.227, -9.654], [-3.135, 7.223, -9.673], [-0.054, 3.562, -7.93], [1.56, 6.204, -7.944], [1.504, 0.888, -7.87], [3.037, 3.516, -7.886], [-1.48, 6.223, -7.894], [-1.538, 11.541, -7.812], [-3.072, 8.908, -7.819], [0.029, 8.92, -7.81], [-0.039, 1.784, -7.3], [1.5, 4.418, -7.289], [-3.032, 7.127, -7.252], [0.041, 7.13, -7.268], [-4.622, 9.774, -7.236], [-3.096, 12.409, -7.237], [-1.526, 9.776, -7.227], [-1.536, 4.446, -7.236], [-3.087, 12.426, -5.345], [-0.018, 1.778, -5.372], [-1.53, 9.77, -5.328], [-4.616, 9.771, -5.334], [0.019, 7.109, -5.361], [-3.055, 7.109, -5.348], [1.523, 4.434, -5.372], [-1.538, 4.44, -5.353], [-1.54, 11.545, -4.724], [1.524, 0.891, -4.734], [0.014, 8.886, -4.731], [-3.072, 8.884, -4.726], [1.538, 6.209, -4.733], [-1.525, 6.222, -4.732], [3.067, 3.549, -4.741], [-0.005, 3.544, -4.732], [-1.538, 11.543, -2.832], [1.538, 0.888, -2.832], [0.0, 8.879, -2.832], [-3.076, 8.879, -2.832], [1.538, 6.215, -2.832], [-1.538, 6.215, -2.832], [3.076, 3.552, -2.832], [0.0, 3.552, -2.832], [0.0, 10.655, -2.209], [-3.076, 10.655, -2.209], [-3.076, 5.327, -2.209], [-1.538, 7.991, -2.209], [-1.538, 2.664, -2.209], [0.0, 5.327, -2.209], [0.0, 0.0, -2.209], [1.538, 2.664, -2.209], [0.0, 10.655, -0.315], [-3.076, 10.655, -0.315], [-3.076, 5.327, -0.315], [-1.538, 7.991, -0.315], [-1.538, 2.664, -0.315], [0.0, 5.327, -0.315], [0.0, 0.0, -0.315], [1.538, 2.664, -0.315], [-1.538, 11.543, 0.315], [1.538, 0.888, 0.315], [0.0, 8.879, 0.315], [-3.076, 8.879, 0.315], [1.538, 6.215, 0.315], [-1.538, 6.215, 0.315], [3.076, 3.552, 0.315], [0.0, 3.552, 0.315], [-1.538, 11.543, 2.203], [1.538, 0.888, 2.203], [0.0, 8.879, 2.203], [-3.076, 8.879, 2.203], [1.538, 6.215, 2.203], [-1.538, 6.215, 2.203], [3.076, 3.552, 2.203], [0.0, 3.552, 2.203], [-3.076, 12.431, 2.826], [0.0, 1.776, 2.826], [-1.538, 9.767, 2.826], [-4.614, 9.767, 2.826], [0.0, 7.103, 2.826], [-3.076, 7.103, 2.826], [1.538, 4.44, 2.826], [-1.538, 4.44, 2.826], [-3.078, 12.435, 4.737], [-0.005, 1.772, 4.729], [-1.539, 9.755, 4.711], [-4.609, 9.762, 4.718], [-0.01, 7.106, 4.719], [-3.068, 7.104, 4.725], [1.544, 4.438, 4.731], [-1.539, 4.448, 4.719], [-1.54, 11.54, 5.338], [1.527, 0.886, 5.366], [0.005, 8.883, 5.322], [-3.081, 8.888, 5.34], [1.54, 6.212, 5.342], [-1.533, 6.203, 5.358], [3.082, 3.558, 5.42], [0.0, 3.546, 5.351], [-1.529, 11.516, 7.207], [1.53, 6.232, 7.212], [-0.0, 3.559, 7.225], [-4.624, 11.522, 7.251], [-0.063, 8.847, 7.22], [-3.022, 8.846, 7.251], [-1.547, 6.273, 7.283], [3.092, 3.563, 7.35], [-1.538, 7.994, 7.795], [-4.596, 7.976, 7.801], [1.506, 7.998, 7.812], [-3.081, 10.661, 7.841], [0.02, 5.314, 7.848], [1.524, 2.654, 7.88], [-1.52, 13.252, 7.931], [-1.544, 2.734, 7.925], [-4.451, 7.943, 9.65], [1.338, 8.023, 9.659], [-3.146, 10.809, 9.707], [0.133, 5.182, 9.718], [1.513, 2.643, 9.753], [-1.606, 3.29, 9.781], [-1.424, 12.726, 9.795], [-1.664, 5.175, 11.556], [-1.407, 10.819, 11.56], [-3.837, 6.672, 11.583], [-3.743, 9.496, 11.572], [0.663, 6.508, 11.588], [2.838, 1.896, 11.589], [0.243, 3.453, 11.602], [2.59, 4.619, 11.66], [0.483, 0.736, 11.673], [-1.536, 8.006, 11.82], [0.661, 7.883, 13.699], [-1.819, 3.62, 13.676], [-3.735, 8.125, 13.694], [-1.26, 12.388, 13.675], [0.492, 4.973, 13.686], [-3.569, 11.036, 13.675], [2.693, 3.344, 13.691], [0.376, 2.015, 13.697], [-1.635, 6.498, 13.79], [-1.437, 9.508, 13.79], [-3.682, 9.594, 15.758], [-1.534, 8.007, 15.816], [-1.374, 10.946, 15.78], [-3.839, 6.674, 15.796], [-1.702, 5.068, 15.797], [0.433, 3.487, 15.743], [0.603, 6.42, 15.775], [2.74, 4.816, 15.743], [0.326, 0.551, 15.729], [2.634, 1.882, 15.73], [-3.767, 8.132, 17.903], [-1.609, 6.565, 17.902], [-1.452, 9.457, 17.898], [0.709, 7.896, 17.912], [-1.777, 3.652, 17.849], [0.378, 2.03, 17.767], [0.517, 4.977, 17.862], [2.682, 3.363, 17.776], [-1.299, 12.384, 17.81], [-3.608, 11.046, 17.814], [-3.819, 6.712, 19.99], [-1.67, 5.128, 20.01], [-1.518, 8.066, 20.005], [0.638, 6.446, 19.956], [2.775, 4.886, 19.817], [0.278, 0.51, 19.802], [0.436, 3.53, 19.866], [2.608, 1.816, 19.742], [-1.387, 10.92, 19.966], [-3.73, 9.568, 19.94]]}, "structure_relaxed_in_r2scan": {"lattice_angstrom": [[4.614, 2.664, 0.0], [-6.152, 10.655, 0.0], [0.079, -3.98, 34.009]], "species": ["V", "V", "V", "V", "V", "V", "V", "V", "V", "V", "C", "C", "C", "V", "V", "V", "V", "C", "V", "V", "V", "V", "V", "Si", "Si", "Si", "Si", "Si", "Si", "Si", "Si", "C", "C", "C", "C", "C", "C", "C", "C", "Si", "Si", "Si", "Si", "Si", "Si", "Si", "Si", "C", "C", "C", "C", "C", "C", "C", "C", "Si", "Si", "Si", "Si", "Si", "Si", "Si", "Si", "C", "C", "C", "C", "C", "C", "C", "C", "Si", "Si", "Si", "Si", "Si", "Si", "Si", "Si", "C", "C", "C", "C", "C", "C", "C", "C", "Si", "Si", "Si", "Si", "Si", "Si", "Si", "Si", "C", "C", "C", "C", "C", "C", "C", "C", "Si", "Si", "Si", "Si", "Si", "Si", "Si", "Si", "C", "C", "C", "C", "C", "C", "C", "C", "Si", "Si", "Si", "Si", "Si", "Si", "Si", "Si", "C", "C", "C", "C", "C", "C", "C", "C", "Si", "Si", "Si", "Si", "Si", "Si", "Si", "V", "V", "V", "V", "V", "V", "V", "V", "V", "Si", "V", "V", "V", "V", "V", "V", "V", "V", "V", "V", "V", "V", "V", "V", "V", "V", "V", "V", "V", "V", "V", "V", "V", "V", "V", "V", "V", "V", "V", "V", "V", "V", "V", "V", "V", "V", "V", "V", "V", "V"], "cartesian_positions_angstrom": [[-2.061, 4.717, -12.532], [2.404, 4.396, -12.312], [0.329, 5.966, -12.321], [-1.608, 10.84, -12.025], [4.368, 2.809, -11.938], [-3.726, 9.183, -12.064], [0.355, 9.026, -12.025], [2.039, 1.394, -11.904], [0.022, 3.098, -12.005], [-1.706, 7.452, -11.983], [-2.728, 5.705, -10.911], [-3.162, 10.576, -10.778], [-0.061, 10.6, -10.76], [2.337, 6.051, -10.441], [-0.835, 5.418, -10.256], [1.72, 3.726, -10.105], [-0.083, 1.496, -9.891], [-0.29, 3.521, -9.845], [0.213, 7.444, -9.767], [-4.648, 9.748, -9.713], [-1.579, 9.772, -9.683], [-2.997, 12.224, -9.658], [-3.16, 7.225, -9.676], [-0.061, 3.562, -7.94], [1.573, 6.2, -7.961], [1.491, 0.888, -7.888], [3.029, 3.514, -7.911], [-1.47, 6.214, -7.914], [-1.539, 11.545, -7.815], [-3.07, 8.906, -7.824], [0.018, 8.919, -7.811], [-0.047, 1.78, -7.291], [1.498, 4.42, -7.283], [-3.032, 7.125, -7.252], [0.044, 7.126, -7.263], [-4.619, 9.772, -7.225], [-3.099, 12.406, -7.237], [-1.526, 9.78, -7.213], [-1.536, 4.444, -7.221], [-3.089, 12.426, -5.351], [-0.019, 1.777, -5.374], [-1.532, 9.771, -5.326], [-4.616, 9.772, -5.336], [0.022, 7.108, -5.364], [-3.056, 7.107, -5.352], [1.524, 4.429, -5.375], [-1.534, 4.437, -5.353], [-1.542, 11.546, -4.72], [1.525, 0.889, -4.73], [0.012, 8.885, -4.727], [-3.074, 8.882, -4.722], [1.54, 6.208, -4.729], [-1.525, 6.222, -4.73], [3.068, 3.547, -4.736], [-0.002, 3.543, -4.723], [-1.538, 11.543, -2.832], [1.538, 0.888, -2.832], [0.0, 8.879, -2.832], [-3.076, 8.879, -2.832], [1.538, 6.215, -2.832], [-1.538, 6.215, -2.832], [3.076, 3.552, -2.832], [0.0, 3.552, -2.832], [0.0, 10.655, -2.209], [-3.076, 10.655, -2.209], [-3.076, 5.327, -2.209], [-1.538, 7.991, -2.209], [-1.538, 2.664, -2.209], [0.0, 5.327, -2.209], [0.0, 0.0, -2.209], [1.538, 2.664, -2.209], [0.0, 10.655, -0.315], [-3.076, 10.655, -0.315], [-3.076, 5.327, -0.315], [-1.538, 7.991, -0.315], [-1.538, 2.664, -0.315], [0.0, 5.327, -0.315], [0.0, 0.0, -0.315], [1.538, 2.664, -0.315], [-1.538, 11.543, 0.315], [1.538, 0.888, 0.315], [0.0, 8.879, 0.315], [-3.076, 8.879, 0.315], [1.538, 6.215, 0.315], [-1.538, 6.215, 0.315], [3.076, 3.552, 0.315], [0.0, 3.552, 0.315], [-1.538, 11.543, 2.203], [1.538, 0.888, 2.203], [0.0, 8.879, 2.203], [-3.076, 8.879, 2.203], [1.538, 6.215, 2.203], [-1.538, 6.215, 2.203], [3.076, 3.552, 2.203], [0.0, 3.552, 2.203], [-3.076, 12.431, 2.826], [0.0, 1.776, 2.826], [-1.538, 9.767, 2.826], [-4.614, 9.767, 2.826], [0.0, 7.103, 2.826], [-3.076, 7.103, 2.826], [1.538, 4.44, 2.826], [-1.538, 4.44, 2.826], [-3.078, 12.434, 4.746], [-0.003, 1.773, 4.736], [-1.536, 9.758, 4.718], [-4.608, 9.761, 4.723], [-0.008, 7.107, 4.726], [-3.07, 7.105, 4.729], [1.543, 4.439, 4.739], [-1.539, 4.447, 4.724], [-1.538, 11.54, 5.341], [1.527, 0.884, 5.369], [0.008, 8.885, 5.327], [-3.078, 8.89, 5.339], [1.539, 6.214, 5.346], [-1.534, 6.203, 5.356], [3.083, 3.56, 5.417], [-0.001, 3.547, 5.351], [-1.524, 11.516, 7.218], [1.532, 6.239, 7.227], [-0.002, 3.567, 7.234], [-4.615, 11.518, 7.264], [-0.052, 8.854, 7.232], [-3.018, 8.844, 7.252], [-1.543, 6.277, 7.284], [3.09, 3.563, 7.355], [-1.53, 7.999, 7.815], [-4.592, 7.985, 7.813], [1.514, 8.002, 7.826], [-3.075, 10.658, 7.848], [0.021, 5.322, 7.856], [1.52, 2.655, 7.875], [-1.522, 13.257, 7.945], [-1.545, 2.735, 7.943], [-4.466, 7.958, 9.666], [1.354, 8.017, 9.677], [-3.111, 10.754, 9.718], [0.096, 5.225, 9.728], [1.504, 2.645, 9.735], [-1.556, 3.311, 9.797], [-1.509, 12.725, 9.807], [-1.654, 5.204, 11.576], [-1.417, 10.806, 11.574], [-3.843, 6.672, 11.589], [-3.727, 9.457, 11.592], [0.657, 6.531, 11.608], [2.792, 1.902, 11.579], [0.276, 3.436, 11.592], [2.62, 4.598, 11.668], [0.456, 0.74, 11.694], [-1.538, 7.997, 11.808], [0.678, 7.877, 13.745], [-1.816, 3.632, 13.697], [-3.74, 8.126, 13.735], [-1.256, 12.373, 13.686], [0.494, 4.966, 13.698], [-3.568, 11.042, 13.688], [2.695, 3.357, 13.665], [0.368, 1.996, 13.672], [-1.63, 6.493, 13.841], [-1.436, 9.505, 13.84], [-3.666, 9.608, 15.754], [-1.53, 7.999, 15.83], [-1.374, 10.961, 15.768], [-3.835, 6.663, 15.785], [-1.684, 5.06, 15.778], [0.449, 3.478, 15.708], [0.6, 6.402, 15.781], [2.747, 4.822, 15.687], [0.323, 0.545, 15.663], [2.621, 1.893, 15.685], [-3.772, 8.137, 17.862], [-1.6, 6.56, 17.862], [-1.448, 9.456, 17.846], [0.717, 7.897, 17.87], [-1.773, 3.642, 17.799], [0.37, 2.026, 17.682], [0.528, 4.967, 17.816], [2.675, 3.352, 17.678], [-1.309, 12.398, 17.745], [-3.62, 11.064, 17.752], [-3.821, 6.735, 19.885], [-1.68, 5.145, 19.915], [-1.522, 8.089, 19.902], [0.625, 6.453, 19.85], [2.783, 4.893, 19.716], [0.265, 0.484, 19.704], [0.434, 3.542, 19.759], [2.588, 1.797, 19.64], [-1.406, 10.904, 19.881], [-3.753, 9.566, 19.842]]}}, {"contact_face": "(211)", "contact_strains_percent": [3.1, -2.8], "area_angstrom2": 65.5, "formula": "C64Si62V62", "electron_barrier_eV": 1.52, "hole_barrier_eV": 1.62, "interface_energy_J_per_m2": 1.18, "rough_electron_barrier_at_the_opposite_face_eV": 0.7, "k_mesh": [6, 2, 1], "largest_force_eV_per_angstrom": 0.06, "relaxation_settled": true, "thickest_mixed_layer_angstrom": 2.0, "contact_atoms": 62, "contact_atoms_over_3.6_angstrom_from_the_semiconductors": 27, "structure_from_the_learned_potential": {"lattice_angstrom": [[4.614, 2.664, 0.0], [-6.152, 10.655, 0.0], [3.366, -5.135, 32.168]], "species": ["V", "V", "V", "V", "V", "V", "V", "V", "V", "V", "V", "C", "V", "C", "C", "C", "V", "V", "V", "C", "C", "C", "V", "V", "C", "V", "V", "V", "Si", "Si", "Si", "Si", "Si", "Si", "Si", "Si", "C", "C", "C", "C", "C", "C", "C", "C", "Si", "Si", "Si", "Si", "Si", "Si", "Si", "Si", "C", "C", "C", "C", "C", "C", "C", "C", "Si", "Si", "Si", "Si", "Si", "Si", "Si", "Si", "C", "C", "C", "C", "C", "C", "C", "C", "Si", "Si", "Si", "Si", "Si", "Si", "Si", "Si", "C", "C", "C", "C", "C", "C", "C", "C", "Si", "Si", "Si", "Si", "Si", "Si", "Si", "Si", "C", "C", "C", "C", "C", "C", "C", "C", "Si", "Si", "Si", "Si", "Si", "Si", "Si", "Si", "C", "C", "C", "C", "C", "C", "C", "C", "Si", "Si", "Si", "Si", "Si", "Si", "Si", "Si", "C", "C", "C", "C", "C", "C", "C", "C", "Si", "Si", "Si", "Si", "Si", "Si", "V", "V", "V", "V", "V", "V", "V", "V", "V", "V", "V", "V", "V", "V", "V", "V", "V", "V", "V", "V", "V", "V", "V", "V", "V", "V", "V", "V", "V", "V", "V", "V", "V", "V", "V", "V", "V", "V", "V", "V", "V", "V"], "cartesian_positions_angstrom": [[-2.996, 7.452, -12.993], [-0.786, 8.75, -13.11], [-2.75, 12.257, -12.971], [-1.209, 3.843, -12.896], [-5.097, 10.962, -12.924], [1.145, 5.03, -12.875], [1.398, 7.876, -11.906], [-2.369, 10.102, -11.698], [-1.063, 1.845, -11.624], [-0.559, 6.16, -11.575], [1.611, 2.738, -11.6], [0.264, 9.48, -11.578], [-4.666, 8.74, -11.48], [-0.039, 3.874, -11.157], [1.698, 6.081, -11.15], [0.766, 1.044, -11.12], [-1.971, 12.86, -10.661], [-1.107, 8.636, -10.332], [-3.799, 11.032, -10.171], [-3.283, 9.002, -9.921], [-1.629, 11.14, -9.892], [2.865, 3.398, -9.853], [-3.256, 6.992, -9.925], [-1.512, 4.424, -9.826], [-1.41, 6.54, -9.717], [1.354, 4.629, -9.809], [0.466, 6.98, -9.56], [0.032, 2.018, -9.558], [-1.555, 11.461, -8.016], [-3.131, 8.949, -7.998], [3.048, 3.457, -7.911], [-0.011, 8.883, -7.881], [-1.509, 6.281, -7.831], [-4.636, 11.53, -7.842], [0.004, 3.628, -7.789], [1.652, 6.191, -7.729], [-3.077, 7.159, -7.33], [-0.045, 1.784, -7.271], [-4.671, 9.733, -7.291], [-3.059, 12.38, -7.26], [-1.57, 9.74, -7.273], [1.592, 4.414, -7.216], [-1.501, 4.518, -7.2], [0.055, 7.108, -7.225], [-3.07, 12.409, -5.361], [-0.01, 1.77, -5.361], [-1.555, 9.764, -5.372], [-4.636, 9.752, -5.377], [0.019, 7.118, -5.335], [-3.086, 7.131, -5.379], [1.558, 4.429, -5.316], [-1.524, 4.467, -5.306], [-1.544, 11.53, -4.727], [1.528, 0.882, -4.745], [0.003, 8.89, -4.742], [-3.087, 8.884, -4.738], [1.552, 6.217, -4.722], [-1.538, 6.242, -4.734], [3.083, 3.538, -4.726], [0.005, 3.552, -4.728], [-1.538, 11.543, -2.832], [1.538, 0.888, -2.832], [0.0, 8.879, -2.832], [-3.076, 8.879, -2.832], [1.538, 6.215, -2.832], [-1.538, 6.215, -2.832], [3.076, 3.552, -2.832], [0.0, 3.552, -2.832], [0.0, 10.655, -2.209], [-3.076, 10.655, -2.209], [-3.076, 5.327, -2.209], [-1.538, 7.991, -2.209], [-1.538, 2.664, -2.209], [0.0, 5.327, -2.209], [0.0, 0.0, -2.209], [1.538, 2.664, -2.209], [0.0, 10.655, -0.315], [-3.076, 10.655, -0.315], [-3.076, 5.327, -0.315], [-1.538, 7.991, -0.315], [-1.538, 2.664, -0.315], [0.0, 5.327, -0.315], [0.0, 0.0, -0.315], [1.538, 2.664, -0.315], [-1.538, 11.543, 0.315], [1.538, 0.888, 0.315], [0.0, 8.879, 0.315], [-3.076, 8.879, 0.315], [1.538, 6.215, 0.315], [-1.538, 6.215, 0.315], [3.076, 3.552, 0.315], [0.0, 3.552, 0.315], [-1.538, 11.543, 2.203], [1.538, 0.888, 2.203], [0.0, 8.879, 2.203], [-3.076, 8.879, 2.203], [1.538, 6.215, 2.203], [-1.538, 6.215, 2.203], [3.076, 3.552, 2.203], [0.0, 3.552, 2.203], [-3.076, 12.431, 2.826], [0.0, 1.776, 2.826], [-1.538, 9.767, 2.826], [-4.614, 9.767, 2.826], [0.0, 7.103, 2.826], [-3.076, 7.103, 2.826], [1.538, 4.44, 2.826], [-1.538, 4.44, 2.826], [-3.08, 12.422, 4.713], [0.008, 1.782, 4.73], [-1.537, 9.764, 4.72], [-4.616, 9.768, 4.72], [0.01, 7.105, 4.73], [-3.085, 7.103, 4.713], [1.535, 4.437, 4.721], [-1.541, 4.437, 4.721], [-1.543, 11.544, 5.335], [1.539, 0.883, 5.382], [-0.003, 8.88, 5.381], [-3.076, 8.873, 5.335], [1.55, 6.194, 5.386], [-1.537, 6.217, 5.316], [3.078, 3.551, 5.317], [-0.011, 3.571, 5.386], [3.1, 3.513, 7.179], [-1.557, 6.253, 7.179], [-3.053, 8.846, 7.217], [-1.553, 11.576, 7.218], [-0.012, 3.592, 7.294], [1.569, 6.181, 7.294], [-0.025, 8.873, 7.294], [-4.629, 11.52, 7.295], [1.544, 2.695, 7.801], [-3.042, 5.312, 7.799], [-4.629, 8.033, 7.842], [-3.045, 10.617, 7.844], [-1.555, 7.968, 7.892], [4.587, 2.657, 7.893], [-0.039, 5.408, 7.936], [-1.485, 2.586, 7.938], [-0.756, 1.793, 9.634], [-0.354, 6.434, 9.633], [-4.76, 8.653, 9.649], [-2.571, 10.181, 9.65], [1.631, 2.967, 9.669], [-2.763, 5.249, 9.667], [-2.024, 12.79, 10.355], [-2.237, 7.825, 10.356], [2.009, 5.609, 10.601], [-0.289, 4.261, 10.602], [-4.419, 11.384, 10.641], [-0.038, 9.118, 10.642], [-3.922, 9.246, 11.809], [-1.638, 10.614, 11.809], [2.469, 3.489, 11.86], [-1.899, 5.72, 11.86], [0.134, 2.168, 11.848], [0.406, 7.021, 11.852], [-3.451, 11.907, 13.005], [-3.71, 7.029, 13.014], [-5.754, 10.572, 13.005], [-1.401, 8.366, 13.015], [-1.67, 3.486, 13.047], [0.641, 4.809, 13.052], [-3.181, 9.699, 14.259], [-1.125, 6.178, 14.297], [0.925, 2.588, 14.273], [-0.869, 11.019, 14.262], [1.17, 7.511, 14.292], [3.243, 3.934, 14.28], [-2.911, 7.517, 15.517], [-0.828, 3.971, 15.511], [-4.961, 11.025, 15.5], [-0.608, 8.831, 15.548], [1.475, 5.322, 15.501], [-2.641, 12.35, 15.486], [-2.617, 5.33, 16.759], [-0.576, 1.752, 16.728], [-4.728, 8.795, 16.763], [-0.308, 6.643, 16.785], [1.721, 3.069, 16.682], [-2.429, 10.124, 16.764], [2.33, 5.861, 17.93], [-1.909, 12.779, 17.909], [0.155, 9.312, 18.07], [0.038, 4.434, 17.984], [-4.208, 11.454, 17.994], [-2.145, 7.962, 17.99]]}, "structure_relaxed_in_r2scan": {"lattice_angstrom": [[4.614, 2.664, 0.0], [-6.152, 10.655, 0.0], [3.343, -5.158, 32.057]], "species": ["V", "V", "V", "V", "V", "V", "V", "V", "V", "V", "V", "C", "V", "C", "C", "C", "V", "V", "V", "C", "C", "C", "V", "V", "C", "V", "V", "V", "Si", "Si", "Si", "Si", "Si", "Si", "Si", "Si", "C", "C", "C", "C", "C", "C", "C", "C", "Si", "Si", "Si", "Si", "Si", "Si", "Si", "Si", "C", "C", "C", "C", "C", "C", "C", "C", "Si", "Si", "Si", "Si", "Si", "Si", "Si", "Si", "C", "C", "C", "C", "C", "C", "C", "C", "Si", "Si", "Si", "Si", "Si", "Si", "Si", "Si", "C", "C", "C", "C", "C", "C", "C", "C", "Si", "Si", "Si", "Si", "Si", "Si", "Si", "Si", "C", "C", "C", "C", "C", "C", "C", "C", "Si", "Si", "Si", "Si", "Si", "Si", "Si", "Si", "C", "C", "C", "C", "C", "C", "C", "C", "Si", "Si", "Si", "Si", "Si", "Si", "Si", "Si", "C", "C", "C", "C", "C", "C", "C", "C", "Si", "Si", "Si", "Si", "Si", "Si", "V", "V", "V", "V", "V", "V", "V", "V", "V", "V", "V", "V", "V", "V", "V", "V", "V", "V", "V", "V", "V", "V", "V", "V", "V", "V", "V", "V", "V", "V", "V", "V", "V", "V", "V", "V", "V", "V", "V", "V", "V", "V"], "cartesian_positions_angstrom": [[-2.998, 7.458, -13.005], [-0.778, 8.752, -13.087], [-2.739, 12.242, -12.938], [-1.198, 3.845, -12.884], [-5.084, 10.936, -12.893], [1.172, 5.014, -12.835], [1.428, 7.868, -11.914], [-2.37, 10.082, -11.724], [-1.078, 1.864, -11.595], [-0.525, 6.153, -11.582], [1.625, 2.717, -11.61], [0.282, 9.458, -11.571], [-4.678, 8.733, -11.507], [-0.015, 3.888, -11.175], [1.734, 6.101, -11.144], [0.734, 1.053, -11.12], [-1.968, 12.834, -10.634], [-1.099, 8.648, -10.347], [-3.826, 11.038, -10.246], [-3.287, 9.018, -9.912], [-1.638, 11.107, -9.894], [2.857, 3.373, -9.845], [-3.277, 7.03, -9.944], [-1.516, 4.412, -9.836], [-1.438, 6.542, -9.756], [1.35, 4.629, -9.849], [0.436, 6.938, -9.55], [0.002, 2.045, -9.572], [-1.557, 11.464, -8.011], [-3.142, 8.966, -7.997], [3.042, 3.455, -7.919], [-0.015, 8.885, -7.891], [-1.526, 6.28, -7.86], [-4.619, 11.511, -7.88], [0.002, 3.65, -7.796], [1.668, 6.187, -7.739], [-3.087, 7.164, -7.315], [-0.034, 1.788, -7.294], [-4.678, 9.732, -7.267], [-3.06, 12.382, -7.254], [-1.572, 9.736, -7.266], [1.6, 4.414, -7.193], [-1.498, 4.527, -7.177], [0.054, 7.1, -7.237], [-3.068, 12.408, -5.364], [-0.007, 1.769, -5.376], [-1.558, 9.759, -5.37], [-4.641, 9.748, -5.374], [0.016, 7.113, -5.348], [-3.089, 7.131, -5.378], [1.562, 4.428, -5.312], [-1.521, 4.469, -5.302], [-1.546, 11.526, -4.718], [1.528, 0.882, -4.743], [0.002, 8.885, -4.74], [-3.09, 8.882, -4.728], [1.55, 6.218, -4.718], [-1.539, 6.242, -4.728], [3.087, 3.538, -4.721], [0.007, 3.549, -4.722], [-1.538, 11.543, -2.832], [1.538, 0.888, -2.832], [0.0, 8.879, -2.832], [-3.076, 8.879, -2.832], [1.538, 6.215, -2.832], [-1.538, 6.215, -2.832], [3.076, 3.552, -2.832], [0.0, 3.552, -2.832], [0.0, 10.655, -2.209], [-3.076, 10.655, -2.209], [-3.076, 5.327, -2.209], [-1.538, 7.991, -2.209], [-1.538, 2.664, -2.209], [0.0, 5.327, -2.209], [0.0, 0.0, -2.209], [1.538, 2.664, -2.209], [0.0, 10.655, -0.315], [-3.076, 10.655, -0.315], [-3.076, 5.327, -0.315], [-1.538, 7.991, -0.315], [-1.538, 2.664, -0.315], [0.0, 5.327, -0.315], [0.0, 0.0, -0.315], [1.538, 2.664, -0.315], [-1.538, 11.543, 0.315], [1.538, 0.888, 0.315], [0.0, 8.879, 0.315], [-3.076, 8.879, 0.315], [1.538, 6.215, 0.315], [-1.538, 6.215, 0.315], [3.076, 3.552, 0.315], [0.0, 3.552, 0.315], [-1.538, 11.543, 2.203], [1.538, 0.888, 2.203], [0.0, 8.879, 2.203], [-3.076, 8.879, 2.203], [1.538, 6.215, 2.203], [-1.538, 6.215, 2.203], [3.076, 3.552, 2.203], [0.0, 3.552, 2.203], [-3.076, 12.431, 2.826], [0.0, 1.776, 2.826], [-1.538, 9.767, 2.826], [-4.614, 9.767, 2.826], [0.0, 7.103, 2.826], [-3.076, 7.103, 2.826], [1.538, 4.44, 2.826], [-1.538, 4.44, 2.826], [-3.083, 12.421, 4.716], [0.003, 1.779, 4.738], [-1.541, 9.76, 4.722], [-4.621, 9.768, 4.723], [0.004, 7.103, 4.737], [-3.088, 7.101, 4.716], [1.532, 4.437, 4.727], [-1.542, 4.434, 4.726], [-1.549, 11.539, 5.328], [1.537, 0.884, 5.382], [-0.004, 8.879, 5.38], [-3.084, 8.872, 5.328], [1.546, 6.197, 5.386], [-1.545, 6.213, 5.319], [3.071, 3.546, 5.32], [-0.012, 3.568, 5.386], [3.098, 3.508, 7.189], [-1.564, 6.254, 7.187], [-3.062, 8.848, 7.212], [-1.557, 11.57, 7.212], [-0.012, 3.593, 7.301], [1.567, 6.183, 7.301], [-0.034, 8.878, 7.302], [-4.632, 11.513, 7.305], [1.54, 2.693, 7.826], [-3.05, 5.314, 7.823], [-4.634, 8.038, 7.842], [-3.044, 10.612, 7.844], [-1.573, 7.97, 7.876], [4.579, 2.642, 7.879], [-0.044, 5.411, 7.93], [-1.487, 2.584, 7.93], [-0.74, 1.83, 9.643], [-0.324, 6.45, 9.639], [-4.732, 8.68, 9.642], [-2.534, 10.203, 9.643], [1.646, 2.996, 9.689], [-2.741, 5.262, 9.686], [-1.968, 12.827, 10.338], [-2.189, 7.856, 10.343], [2.039, 5.643, 10.634], [-0.251, 4.29, 10.626], [-4.394, 11.395, 10.676], [-0.026, 9.138, 10.682], [-3.878, 9.262, 11.796], [-1.604, 10.648, 11.798], [2.52, 3.517, 11.86], [-1.856, 5.762, 11.859], [0.186, 2.205, 11.841], [0.446, 7.059, 11.851], [-3.405, 11.935, 13.006], [-3.673, 7.05, 13.031], [-5.711, 10.598, 12.993], [-1.37, 8.388, 13.016], [-1.616, 3.524, 13.062], [0.694, 4.855, 13.063], [-3.142, 9.717, 14.247], [-1.078, 6.209, 14.305], [0.986, 2.627, 14.26], [-0.833, 11.045, 14.254], [1.229, 7.543, 14.295], [3.287, 3.964, 14.258], [-2.899, 7.517, 15.501], [-0.807, 3.992, 15.434], [-4.939, 11.017, 15.431], [-0.602, 8.834, 15.492], [1.498, 5.34, 15.421], [-2.627, 12.366, 15.426], [-2.624, 5.32, 16.699], [-0.568, 1.758, 16.623], [-4.729, 8.784, 16.691], [-0.309, 6.642, 16.739], [1.716, 3.068, 16.611], [-2.436, 10.117, 16.698], [2.311, 5.846, 17.827], [-1.891, 12.769, 17.813], [0.16, 9.278, 17.968], [0.03, 4.408, 17.856], [-4.209, 11.458, 17.921], [-2.142, 7.947, 17.923]]}}, {"contact_face": "(110)", "contact_strains_percent": [0.5, -5.7], "area_angstrom2": 65.5, "formula": "C60Si64V64", "electron_barrier_eV": 1.02, "hole_barrier_eV": 2.12, "interface_energy_J_per_m2": 1.07, "rough_electron_barrier_at_the_opposite_face_eV": 0.96, "k_mesh": [4, 4, 1], "largest_force_eV_per_angstrom": 0.063, "relaxation_settled": true, "thickest_mixed_layer_angstrom": 1.3, "contact_atoms": 64, "contact_atoms_over_3.6_angstrom_from_the_semiconductors": 32, "structure_from_the_learned_potential": {"lattice_angstrom": [[6.152, 0.0, 0.0], [0.0, 10.655, 0.0], [-1.564, -2.336, 32.652]], "species": ["V", "V", "V", "V", "V", "V", "V", "V", "V", "V", "V", "C", "C", "V", "V", "V", "V", "C", "V", "V", "V", "C", "V", "V", "Si", "Si", "Si", "Si", "Si", "Si", "Si", "Si", "C", "C", "C", "C", "C", "C", "C", "C", "Si", "Si", "Si", "Si", "Si", "Si", "Si", "Si", "C", "C", "C", "C", "C", "C", "C", "C", "Si", "Si", "Si", "Si", "Si", "Si", "Si", "Si", "C", "C", "C", "C", "C", "C", "C", "C", "Si", "Si", "Si", "Si", "Si", "Si", "Si", "Si", "C", "C", "C", "C", "C", "C", "C", "C", "Si", "Si", "Si", "Si", "Si", "Si", "Si", "Si", "C", "C", "C", "C", "C", "C", "C", "C", "Si", "Si", "Si", "Si", "Si", "Si", "Si", "Si", "C", "C", "C", "C", "C", "C", "C", "C", "Si", "Si", "Si", "Si", "Si", "Si", "Si", "Si", "C", "C", "C", "C", "C", "C", "C", "C", "Si", "Si", "Si", "Si", "Si", "Si", "Si", "Si", "V", "V", "V", "V", "V", "V", "V", "V", "V", "V", "V", "V", "V", "V", "V", "V", "V", "V", "V", "V", "V", "V", "V", "V", "V", "V", "V", "V", "V", "V", "V", "V", "V", "V", "V", "V", "V", "V", "V", "V", "V", "V", "V", "V"], "cartesian_positions_angstrom": [[0.3, 0.935, -12.424], [2.178, 9.58, -12.355], [3.146, 4.792, -12.205], [3.877, 7.668, -12.167], [2.466, 1.698, -12.188], [4.391, 0.044, -12.138], [5.425, 5.659, -12.045], [4.664, 2.808, -12.09], [0.856, 3.662, -12.007], [1.524, 6.629, -11.968], [6.049, 8.696, -11.98], [2.891, 3.315, -10.934], [2.812, 0.073, -10.78], [0.882, 0.09, -10.266], [2.067, 8.548, -10.161], [3.549, 6.542, -10.064], [5.92, 7.006, -9.834], [0.082, 8.967, -9.809], [4.568, 4.258, -9.828], [4.346, 9.689, -9.813], [5.945, 2.041, -9.817], [1.633, 6.493, -9.772], [1.624, 4.465, -9.778], [3.137, 1.782, -9.699], [0.041, 8.903, -7.894], [4.617, 0.894, -7.905], [0.022, 3.587, -7.872], [1.494, 0.877, -7.896], [1.59, 6.268, -7.861], [4.618, 6.185, -7.836], [3.061, 8.842, -7.855], [3.089, 3.558, -7.846], [4.629, 9.76, -7.308], [0.02, 7.114, -7.292], [1.552, 4.483, -7.273], [3.054, 1.765, -7.279], [-0.01, 1.802, -7.267], [4.63, 4.427, -7.229], [1.54, 9.768, -7.213], [3.102, 7.091, -7.188], [3.085, 7.102, -5.318], [4.611, 9.769, -5.373], [3.065, 1.77, -5.369], [4.619, 4.434, -5.336], [0.002, 7.108, -5.358], [1.536, 9.77, -5.335], [-0.007, 1.783, -5.361], [1.541, 4.449, -5.354], [4.625, 6.211, -4.724], [-0.007, 8.88, -4.735], [4.608, 0.888, -4.746], [0.007, 3.554, -4.731], [1.536, 6.219, -4.727], [3.081, 8.884, -4.726], [1.53, 0.894, -4.732], [3.074, 3.549, -4.738], [4.614, 6.215, -2.832], [0.0, 8.879, -2.832], [4.614, 0.888, -2.832], [0.0, 3.552, -2.832], [1.538, 6.215, -2.832], [3.076, 8.879, -2.832], [1.538, 0.888, -2.832], [3.076, 3.552, -2.832], [6.152, 5.327, -2.209], [1.538, 7.991, -2.209], [0.0, 0.0, -2.209], [1.538, 2.664, -2.209], [3.076, 5.327, -2.209], [4.614, 7.991, -2.209], [3.076, 10.655, -2.209], [4.614, 2.664, -2.209], [6.152, 5.327, -0.315], [1.538, 7.991, -0.315], [0.0, 0.0, -0.315], [1.538, 2.664, -0.315], [3.076, 5.327, -0.315], [4.614, 7.991, -0.315], [3.076, 10.655, -0.315], [4.614, 2.664, -0.315], [4.614, 6.215, 0.315], [0.0, 8.879, 0.315], [4.614, 0.888, 0.315], [0.0, 3.552, 0.315], [1.538, 6.215, 0.315], [3.076, 8.879, 0.315], [1.538, 0.888, 0.315], [3.076, 3.552, 0.315], [4.614, 6.215, 2.203], [0.0, 8.879, 2.203], [4.614, 0.888, 2.203], [0.0, 3.552, 2.203], [1.538, 6.215, 2.203], [3.076, 8.879, 2.203], [1.538, 0.888, 2.203], [3.076, 3.552, 2.203], [3.076, 7.103, 2.826], [4.614, 9.767, 2.826], [3.076, 1.776, 2.826], [4.614, 4.44, 2.826], [0.0, 7.103, 2.826], [1.538, 9.767, 2.826], [0.0, 1.776, 2.826], [1.538, 4.44, 2.826], [3.081, 7.101, 4.706], [4.603, 9.767, 4.702], [3.063, 1.771, 4.72], [4.618, 4.431, 4.712], [0.013, 7.103, 4.708], [1.533, 9.779, 4.725], [-0.001, 1.773, 4.735], [1.542, 4.441, 4.721], [4.626, 6.21, 5.321], [-0.013, 8.884, 5.332], [4.596, 0.881, 5.348], [0.007, 3.552, 5.372], [1.554, 6.219, 5.369], [3.07, 8.875, 5.34], [1.536, 0.897, 5.421], [3.076, 3.542, 5.353], [4.642, 6.206, 7.177], [6.113, 8.884, 7.194], [3.054, 8.86, 7.209], [4.579, 0.868, 7.219], [3.085, 3.538, 7.227], [0.016, 3.563, 7.259], [1.57, 6.226, 7.263], [1.531, 0.899, 7.352], [4.624, 2.639, 7.84], [3.144, 5.302, 7.834], [4.596, 7.956, 7.822], [1.493, 8.026, 7.836], [6.101, 0.001, 7.848], [0.024, 5.357, 7.853], [3.072, 10.595, 7.912], [1.548, 2.721, 7.977], [3.412, 5.064, 9.682], [1.27, 8.357, 9.682], [4.718, 2.532, 9.712], [5.887, 0.069, 9.71], [4.616, 7.767, 9.706], [0.073, 5.579, 9.729], [3.128, 10.095, 9.783], [1.56, 3.218, 9.871], [5.069, 9.251, 11.54], [5.857, 4.131, 11.588], [0.443, 7.186, 11.554], [4.307, 6.203, 11.56], [1.239, 10.143, 11.57], [1.932, 5.208, 11.579], [2.814, 8.199, 11.558], [3.59, 3.349, 11.637], [5.634, 1.442, 11.691], [3.441, 0.626, 11.788], [1.547, 2.257, 12.047], [2.405, 6.726, 13.765], [4.68, 7.696, 13.761], [0.8, 8.64, 13.768], [0.123, 5.761, 13.793], [4.033, 4.813, 13.831], [3.066, 9.615, 13.819], [5.279, 10.572, 13.854], [5.734, 2.877, 13.93], [1.791, 3.852, 13.923], [3.554, 1.897, 13.972], [1.354, 0.848, 13.986], [2.136, 5.279, 16.064], [4.382, 6.236, 16.041], [2.728, 8.158, 16.015], [0.475, 7.202, 16.006], [4.954, 9.137, 16.018], [3.276, 0.418, 16.107], [1.045, 10.101, 16.058], [5.497, 1.404, 16.123], [3.813, 3.345, 16.129], [1.573, 2.384, 16.143], [6.033, 4.326, 16.106], [2.475, 6.711, 18.277], [4.684, 7.661, 18.209], [2.948, 9.639, 18.259], [0.743, 8.651, 18.186], [5.19, 10.667, 18.257], [3.522, 1.92, 18.355], [1.292, 0.93, 18.276], [5.78, 2.857, 18.379], [4.151, 4.789, 18.371], [1.885, 3.855, 18.305], [0.217, 5.731, 18.276]]}, "structure_relaxed_in_r2scan": {"lattice_angstrom": [[6.152, 0.0, 0.0], [0.0, 10.655, 0.0], [-1.569, -2.329, 32.674]], "species": ["V", "V", "V", "V", "V", "V", "V", "V", "V", "V", "V", "C", "C", "V", "V", "V", "V", "C", "V", "V", "V", "C", "V", "V", "Si", "Si", "Si", "Si", "Si", "Si", "Si", "Si", "C", "C", "C", "C", "C", "C", "C", "C", "Si", "Si", "Si", "Si", "Si", "Si", "Si", "Si", "C", "C", "C", "C", "C", "C", "C", "C", "Si", "Si", "Si", "Si", "Si", "Si", "Si", "Si", "C", "C", "C", "C", "C", "C", "C", "C", "Si", "Si", "Si", "Si", "Si", "Si", "Si", "Si", "C", "C", "C", "C", "C", "C", "C", "C", "Si", "Si", "Si", "Si", "Si", "Si", "Si", "Si", "C", "C", "C", "C", "C", "C", "C", "C", "Si", "Si", "Si", "Si", "Si", "Si", "Si", "Si", "C", "C", "C", "C", "C", "C", "C", "C", "Si", "Si", "Si", "Si", "Si", "Si", "Si", "Si", "C", "C", "C", "C", "C", "C", "C", "C", "Si", "Si", "Si", "Si", "Si", "Si", "Si", "Si", "V", "V", "V", "V", "V", "V", "V", "V", "V", "V", "V", "V", "V", "V", "V", "V", "V", "V", "V", "V", "V", "V", "V", "V", "V", "V", "V", "V", "V", "V", "V", "V", "V", "V", "V", "V", "V", "V", "V", "V", "V", "V", "V", "V"], "cartesian_positions_angstrom": [[0.329, 0.899, -12.456], [2.182, 9.537, -12.387], [3.163, 4.772, -12.247], [3.916, 7.631, -12.191], [2.461, 1.687, -12.242], [4.41, 0.008, -12.158], [5.43, 5.591, -12.068], [4.676, 2.737, -12.134], [0.862, 3.648, -12.031], [1.519, 6.59, -11.969], [6.063, 8.641, -11.978], [2.907, 3.261, -10.997], [2.806, 0.045, -10.827], [0.884, 0.067, -10.301], [2.097, 8.497, -10.184], [3.576, 6.427, -10.139], [5.945, 6.982, -9.864], [0.126, 8.939, -9.81], [4.613, 4.184, -9.956], [4.374, 9.665, -9.892], [5.903, 2.045, -9.885], [1.666, 6.461, -9.78], [1.652, 4.41, -9.816], [3.108, 1.777, -9.722], [0.038, 8.907, -7.907], [4.62, 0.898, -7.922], [0.013, 3.587, -7.88], [1.462, 0.882, -7.925], [1.6, 6.269, -7.881], [4.606, 6.192, -7.864], [3.052, 8.857, -7.873], [3.111, 3.564, -7.876], [4.622, 9.767, -7.296], [0.023, 7.115, -7.29], [1.562, 4.479, -7.278], [3.045, 1.764, -7.29], [-0.021, 1.809, -7.24], [4.635, 4.445, -7.197], [1.528, 9.78, -7.203], [3.095, 7.109, -7.178], [3.082, 7.105, -5.321], [4.612, 9.771, -5.374], [3.063, 1.77, -5.381], [4.621, 4.439, -5.33], [0.004, 7.108, -5.37], [1.531, 9.774, -5.339], [-0.01, 1.787, -5.353], [1.544, 4.451, -5.364], [4.625, 6.218, -4.714], [-0.008, 8.878, -4.725], [4.605, 0.89, -4.735], [0.01, 3.557, -4.718], [1.535, 6.217, -4.718], [3.078, 8.887, -4.716], [1.53, 0.896, -4.721], [3.074, 3.548, -4.731], [4.614, 6.215, -2.832], [0.0, 8.879, -2.832], [4.614, 0.888, -2.832], [0.0, 3.552, -2.832], [1.538, 6.215, -2.832], [3.076, 8.879, -2.832], [1.538, 0.888, -2.832], [3.076, 3.552, -2.832], [6.152, 5.327, -2.209], [1.538, 7.991, -2.209], [0.0, 0.0, -2.209], [1.538, 2.664, -2.209], [3.076, 5.327, -2.209], [4.614, 7.991, -2.209], [3.076, 10.655, -2.209], [4.614, 2.664, -2.209], [6.152, 5.327, -0.315], [1.538, 7.991, -0.315], [0.0, 0.0, -0.315], [1.538, 2.664, -0.315], [3.076, 5.327, -0.315], [4.614, 7.991, -0.315], [3.076, 10.655, -0.315], [4.614, 2.664, -0.315], [4.614, 6.215, 0.315], [0.0, 8.879, 0.315], [4.614, 0.888, 0.315], [0.0, 3.552, 0.315], [1.538, 6.215, 0.315], [3.076, 8.879, 0.315], [1.538, 0.888, 0.315], [3.076, 3.552, 0.315], [4.614, 6.215, 2.203], [0.0, 8.879, 2.203], [4.614, 0.888, 2.203], [0.0, 3.552, 2.203], [1.538, 6.215, 2.203], [3.076, 8.879, 2.203], [1.538, 0.888, 2.203], [3.076, 3.552, 2.203], [3.076, 7.103, 2.826], [4.614, 9.767, 2.826], [3.076, 1.776, 2.826], [4.614, 4.44, 2.826], [0.0, 7.103, 2.826], [1.538, 9.767, 2.826], [0.0, 1.776, 2.826], [1.538, 4.44, 2.826], [3.079, 7.096, 4.71], [4.601, 9.767, 4.705], [3.062, 1.772, 4.725], [4.615, 4.427, 4.724], [0.009, 7.099, 4.716], [1.531, 9.776, 4.729], [-0.002, 1.773, 4.741], [1.539, 4.438, 4.731], [4.621, 6.205, 5.323], [-0.016, 8.881, 5.324], [4.595, 0.881, 5.341], [0.004, 3.55, 5.379], [1.554, 6.215, 5.37], [3.069, 8.869, 5.329], [1.536, 0.894, 5.411], [3.071, 3.539, 5.36], [4.637, 6.2, 7.191], [6.108, 8.88, 7.193], [3.055, 8.856, 7.204], [4.582, 0.868, 7.221], [3.075, 3.529, 7.251], [0.012, 3.554, 7.284], [1.564, 6.222, 7.276], [1.531, 0.892, 7.353], [4.616, 2.633, 7.851], [3.135, 5.295, 7.854], [4.592, 7.951, 7.814], [1.491, 8.026, 7.831], [6.1, -0.003, 7.836], [0.018, 5.354, 7.858], [3.077, 10.588, 7.894], [1.541, 2.701, 7.997], [3.428, 5.063, 9.705], [1.264, 8.356, 9.676], [4.681, 2.534, 9.729], [5.908, 0.073, 9.697], [4.608, 7.78, 9.701], [0.057, 5.613, 9.736], [3.156, 10.088, 9.752], [1.504, 3.117, 9.932], [5.1, 9.29, 11.513], [5.793, 4.176, 11.58], [0.436, 7.226, 11.539], [4.293, 6.24, 11.555], [1.282, 10.206, 11.516], [1.908, 5.284, 11.557], [2.831, 8.231, 11.506], [3.547, 3.378, 11.633], [5.778, 1.508, 11.615], [3.528, 0.703, 11.662], [1.583, 2.353, 12.207], [2.395, 6.748, 13.743], [4.692, 7.712, 13.746], [0.855, 8.67, 13.741], [0.097, 5.817, 13.812], [4.005, 4.862, 13.836], [3.133, 9.618, 13.797], [5.33, 10.574, 13.807], [5.692, 2.911, 13.91], [1.75, 3.909, 14.023], [3.585, 1.883, 13.942], [1.388, 0.861, 13.999], [2.119, 5.257, 16.067], [4.385, 6.248, 16.041], [2.77, 8.146, 15.999], [0.51, 7.195, 15.98], [4.982, 9.125, 15.981], [3.33, 0.412, 16.094], [1.096, 10.114, 16.002], [5.496, 1.403, 16.113], [3.809, 3.348, 16.133], [1.58, 2.37, 16.184], [6.002, 4.325, 16.147], [2.504, 6.671, 18.248], [4.696, 7.655, 18.186], [2.967, 9.62, 18.248], [0.754, 8.596, 18.153], [5.188, 10.624, 18.235], [3.532, 1.886, 18.357], [1.281, 0.943, 18.24], [5.78, 2.836, 18.401], [4.184, 4.763, 18.379], [1.908, 3.81, 18.318], [0.237, 5.722, 18.273]]}}], "notes_on_the_results": {"notes": ["the chemical potentials given are in the middle of the range that the two crystals allow; the search could add or remove atoms at those, as if from a reservoir, and the interface energy includes what that gained; had the two crystals been their only source, with pure elements left over, the same cells would give about 1.2 J/m², or less if those elements reacted in turn", "in 2 of its 4 cells the two crystals have mixed, so the interface isn't abrupt: the barrier there is that of the mixed layer found, and not of the contact's own crystal and face, and the interface energy includes the heat of that reaction, as far as this thin cell and short search let it go"]}, "run_times": ["structure search with the learned potential PET-MAD, 4 runs (121 to 192 atoms): 546 to 880 s each on 16 vCPUs (AMD EPYC).", "r²SCAN relaxation in our DFT code, 4 runs (121 to 192 atoms): 199 to 351 s each on 16 vCPUs (AMD EPYC, Intel Xeon).", "r²SCAN single point in our DFT code (121 atoms): 489 s on 16 vCPUs (AMD EPYC).", "r²SCAN single point in our DFT code, 3 runs (188 to 192 atoms): 127 to 188 s each on 16 vCPUs (AMD EPYC, Intel Xeon)."]}